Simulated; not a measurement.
{"formula": "C14H10N2O", "space_group": "P-1", "property": "band gap under pressure", "method": {"name": "r²SCAN+rVV10, from cells of slightly less and more volume with the shape and atoms relaxed, at 0 K", "program": "dft", "known_error": "In our tests of r²SCAN on nine mostly stiff crystals without moments, the gap's dE/d ln V was on average 1.0 eV from the measured one and its dE/dP 7 meV per GPa, though a soft crystal's error per GPa can be many times that."}, "notes": ["Its molecules, chains or layers are only weakly bound to one another, so the modulus, and any slope per GPa, is rough.", "The remaining notes are on the crystal's structure and ground state.", "In a crystal of molecules, the gap in r²SCAN+rVV10 was typically 35 to 45% narrower than by G₀W₀ in our tests."], "caution": "Some of these results are doubtful; see the notes after them.", "structure": {"cell": {"a": 7.802, "b": 8.614, "c": 8.761, "alpha": 67.04, "beta": 73.76, "gamma": 74.84}, "sites": [["C", "2i", 0.0026, 0.3322, 0.2183], ["C", "2i", 0.0464, 0.9311, 0.7889], ["C", "2i", 0.0517, 0.5148, 0.7412], ["C", "2i", 0.0635, 0.5961, 0.2152], ["C", "2i", 0.11, 0.7912, 0.7345], ["C", "2i", 0.1295, 0.0446, 0.1171], ["C", "2i", 0.179, 0.3061, 0.121], ["C", "2i", 0.245, 0.5657, 0.1226], ["C", "2i", 0.2428, 0.1607, 0.0733], ["C", "2i", 0.2911, 0.7762, 0.625], ["C", "2i", 0.3194, 0.743, 0.475], ["C", "2i", 0.392, 0.2082, 0.4455], ["C", "2i", 0.4412, 0.8015, 0.6638], ["C", "2i", 0.4918, 0.7343, 0.3752], ["H", "2i", 0.0195, 0.711, 0.248], ["H", "2i", 0.1333, 0.0249, 0.7531], ["H", "2i", 0.188, 0.484, 0.6743], ["H", "2i", 0.18, 0.9315, 0.0807], ["H", "2i", 0.2084, 0.7267, 0.4342], ["H", "2i", 0.2745, 0.1864, 0.4181], ["H", "2i", 0.38, 0.1414, 0.0024], ["H", "2i", 0.4205, 0.3992, 0.01], ["H", "2i", 0.4272, 0.8281, 0.7783], ["H", "2i", 0.4866, 0.2939, 0.7398], ["O", "2i", 0.3594, 0.6601, 0.0839], ["N", "2i", 0.2888, 0.4245, 0.0752], ["N", "2i", 0.3641, 0.2418, 0.5878]], "relaxed_in": "r²SCAN+rVV10", "starting_structure": "a measured one from the Crystallography Open Database"}, "values": {"gap_slope_with_pressure_meV_per_GPa": -53.5, "gap_slope_with_log_volume_eV": 0.64, "least_direct_gap_slope_with_log_volume_eV": 0.47, "hydrostatic_bulk_modulus_GPa": 11.9}, "ground_state": {"method": "r²SCAN+rVV10", "program": "dft", "energy_above_hull_meV_per_atom": 184, "band_gap_eV": 2.94, "magnetic_order": "none"}, "notes_on_the_results": {"notes": ["With 2% less and more volume (steps of 0.02 in ln V), and the shape and atoms relaxed, the pressure changes by +0.26 and −0.22 GPa, which is a bulk modulus of 11.9 GPa. Each 1% of volume changes a by 0.05%, b by 0.22% and c by 0.50%, and the angles too.", "The r²SCAN+rVV10 gap changes by −13 meV when squeezed and by +12 meV when stretched, so dE/d ln V is 0.64 eV and dE/dP is −53.5 meV per GPa.", "The least direct gap changes by −10 meV when squeezed and by +9 meV when stretched, so its dE/d ln V is 0.47 eV and its dE/dP is −39.3 meV per GPa.", "A slope of under 1 eV in the volume is within the method's error, so even its sign is unsure."]}, "run_times": {"this_property": ["r²SCAN+rVV10 relaxation in a fixed cell, 11 runs (54 atoms, 80 k-points): from 20 s (1 step) to 2.8 min (10 steps) on 16 vCPUs, summing to 15 min.", "r²SCAN+rVV10 single point with band energies, 3 runs (54 atoms, 3×3×3 k-mesh, bands at 68 k-points): 14 to 22 s each on 16 vCPUs, summing to 55 s.", "Together these used 4.2 vCPU-hours."]}}